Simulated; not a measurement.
{"formula": "CuAl", "space_group": "P6/mmm", "property": "plasma frequency and Fermi velocity", "method": {"name": "r²SCAN", "program": "The DFT code and BoltzTraP2 26.3.1", "known_error": "In our tests on 28 metals, its plasma frequencies missed the measured ones by 13% in the median and were mostly too high, most of all in the magnets Fe and FeSn, at 1.7 and 2.6 times the measured."}, "notes": ["BoltzTraP2 interpolated the bands from 1120 irreducible k-points. The sums over the Fermi surface are at 300 K, without spin–orbit coupling. The plasma frequency is Drude's, unscreened. All electrons are taken to have one mean free path λ, which isn't calculated. Correlations that make electrons heavier are left out."], "caution": "The crystal's structure or ground state is in some doubt; see the notes after the results.", "structure": {"cell": {"a": 4.986, "c": 4.147}, "sites": [["Cu", "3f", 0.5, 0, 0], ["Al", "1a", 0, 0, 0], ["Al", "2d", "1/3", "2/3", 0.5]], "relaxed_in": "r²SCAN", "starting_structure": "a calculated one from the Open Quantum Materials Database"}, "values": {"plasma_frequency_eV": 6.38, "rms_fermi_velocity_1e5_m_per_s": 9.1, "resistivity_times_mean_free_path_1e-16_ohm_m2": 11.6, "lowest_plasma_frequency_eV": 5.76, "highest_plasma_frequency_eV": 7.47, "resistivity_times_mean_free_path_along_best_axis_1e-16_ohm_m2": 9.13, "resistivity_times_mean_free_path_along_worst_axis_1e-16_ohm_m2": 13.4}, "ground_state": {"method": "r²SCAN", "program": "dft", "energy_above_hull_meV_per_atom": 73, "magnetic_order": "none"}, "notes_on_the_results": {"notes": ["The plasma frequency is 5.76 eV in the ab plane and 7.47 along c, with a root mean square of 6.38. On their own k-mesh, these sums have 0.28 states per eV and atom at the Fermi level.", "The resistivity times λ is 13.4 × 10⁻¹⁶ Ω m² in the ab plane and 9.13 along c, with a harmonic mean of 11.6.", "The remaining notes are on the crystal's structure and ground state.", "The crystal lies 73 meV per atom above another structure of this formula, a measured one (COD 9017528) in space group C2/m."]}, "run_times": {"this_property": ["r²SCAN single point with band energies, 5 runs (6 atoms, 640 k-points): from 8 s (bands at 84 k-points) to 16 s (bands at 320 k-points) on 4 vCPUs (AMD EPYC), summing to 64 s.", "r²SCAN single point with band energies, 2 runs (6 atoms, 640 k-points): 7 s (bands at 480 k-points) and 8 s (bands at 1,120 k-points) on 16 vCPUs (AMD EPYC).", "BoltzTraP2, band interpolation and Boltzmann transport, 4 runs (6 atoms, 5 bands): from 8 s (84 irreducible k-points) to 19 s (1,120 irreducible k-points) on 4 vCPUs (AMD EPYC), summing to 47 s.", "Together these used 11 vCPU-minutes."]}}